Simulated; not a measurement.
{"formula": "AgCd2AlTe4", "space_group": "I-42m", "property": "point defect", "of": {"defect": "Ag vacancy"}, "method": {"name": "DD-RSH-CAM supercell at one k-point, with the atoms held where r²SCAN+rVV10 left them after a search in PBEsol, and corrected for its size", "program": "VASP 6.6.1, with our DFT code for the band gap and the permittivities, and pydefect 0.10.1 for the correction", "known_error": "This sort of defect wasn't checked systematically, but donors' levels deeper than 0.1 eV were 0.4 eV from measured ones on average, and anion vacancies' 0.2 eV."}, "notes": ["Charges from +1 to −1 were calculated, in a supercell of 48 atoms whose images lie 11.9 Å apart. There, at one mean-value k-point, away from Γ, VASP relaxed six defect structures with PBEsol, and then, with r²SCAN+rVV10, the best at each charge that the defect held. A relaxation stops, often at its first step in the second functional, once it is predicted to gain under 4 meV more in the first or 8 meV in the second, and that gain is counted. One that runs out of steps may have up to 50 meV left. The size correction (after Kumagai and Oba) uses a static permittivity of 9.9 to 10.2 by axis.", "A shallow level's depth isn't the hybrid's own, since the model takes its mass and permittivity from the study in r²SCAN.", "The remaining notes are on the crystal's structure and ground state.", "r²SCAN+rVV10 puts Cu's and Ag's filled d levels too high, so such a compound's gap is typically 0.6 to 1.1 eV too narrow, and can close.", "With spin–orbit coupling a gap in r²SCAN+rVV10 is usually too narrow, so it needn't be nearer the real one than the gap without."], "caution": "Some of these results are doubtful; see the notes after them.", "values": {"host_band_gap_eV": 2.23, "stable_charges": [0, -1], "transition_levels": [{"charges": "0/-1", "above_valence_band_eV": 0.06, "below_conduction_band_eV": 2.17, "kind": "shallow acceptor"}]}, "structure": {"cell": {"a": 6.43, "c": 12.526}, "sites": [["Ag", "2a", 0, 0, 0], ["Cd", "4d", 0, 0.5, 0.25], ["Al", "2b", 0, 0, 0.5], ["Te", "8i", 0.2391, 0.2391, 0.3825]], "relaxed_in": "r²SCAN+rVV10", "starting_structure": "a calculated one, made by putting other elements into a structure from the Materials Project or the Crystallography Open Database and relaxing it with the learned potential PET-OMat"}, "ground_state": {"method": "r²SCAN+rVV10", "program": "our DFT code", "energy_above_hull_meV_per_atom": 1, "magnetic_order": "none"}, "notes_on_the_results": {"notes": ["VASP then ran DD-RSH-CAM on two of the defect's structures and on the perfect cell, with the atoms held. Those are the states that were stable in r²SCAN or might become so, and the hybrid hasn't tested any other charge. The valence-band top is the perfect cell's highest level, moved by r²SCAN's step from its k-point to the true top, and the gap of 2.2 eV is DD-RSH-CAM's by our DFT code. These values leave out spin–orbit coupling, which narrows the ground state's gap by 0.20 eV. DD-RSH-CAM's share of exact exchange falls from 100% at short range to 13% at long range, which is the inverse of the crystal's electronic permittivity, and is half way between at 0.4 Å.", "As the Fermi level rises through the gap, the defect's charge goes from 0 to −1. (0/−1) is shallow: no deeper state of its hole was found, and a hydrogen-like model with a calculated band mass of 0.42 free-electron masses binds it by roughly 0.056 eV. No positive state was found to be stable in the gap.", "Counting from the valence-band top, the study from r²SCAN+rVV10's energies, in HSE06's gap of 1.8 eV, has (0/−1) shallow, about 0.056 eV from the valence-band top by a hydrogen-like model.", "At a charge of −1, its 4 nearest Te (at first 2.79 Å away) move about 0.15 Å inwards.", "In DD-RSH-CAM some of the charge is in a band at a charge of 0, so that state is left out.", "These further numbers aren't settled. A state at a charge of 0 isn't counted, since some of the charge is in a band. If it is counted, then by DD-RSH-CAM's own states, at 0 and −1, (0/−1) lies 0.17 eV above the valence-band top. The energy of so spread a hole depends on the cell. At its one k-point, the perfect crystal's highest filled level lies 0.20 eV below the valence-band top, and the hole gains up to 0.21 eV by exchange with itself."]}, "run_times": {"this_property": ["Our DFT code, r²SCAN DFPT permittivity and Born charges with their ground state (8 atoms, 5×5×5 k-mesh, further k-points of its own for the field's response): 2.3 min on 4 vCPUs (Intel Xeon 6975P-C).", "Our DFT code, RPA@r²SCAN dielectric matrix at one q-point with its ground state (8 atoms, 4 k-points, 1,080 empty bands, 150 eV screening cutoff): 22 s on 16 vCPUs (AMD EPYC).", "Our DFT code, DD-RSH-CAM single point (8 atoms, 75 k-points): 68 s on 16 vCPUs (Intel Xeon).", "Our DFT code, DD-RSH-CAM's screened stand-in single point with band energies (8 atoms, 75 k-points, bands at 1 k-point): 83 s on 16 vCPUs (AMD EPYC).", "Our DFT code, r²SCAN single point, 2 runs (8 atoms): 5 s (32 k-points) and 8 s (147 k-points) on 4 vCPUs.", "Our DFT code, r²SCAN single point with band energies, 3 runs (8 atoms): from 6 s (32 k-points, bands at 3 k-points) to 9 s (75 k-points, bands at 4 k-points) on 4 vCPUs, summing to 24 s.", "Our DFT code, HSE06 single point with band energies (8 atoms, 75 k-points, bands at 1 k-point): 62 s on 16 vCPUs (AMD EPYC).", "Our DFT code, r²SCAN DFPT Γ-point phonons, permittivity and Born charges with their ground state (8 atoms, 5×5×5 k-mesh, further k-points of its own for the field's response): 63 s on 16 vCPUs (AMD EPYC).", "pydefect, finite-size charge corrections, 6 runs: 2 to 3 s each on 4 vCPUs, summing to 13 s.", "Its runs, timed or not, include those on the perfect crystal, and the semilocal search for the defect's structures."]}}